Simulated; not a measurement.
{"material": "amorphous SiO₂/largely crystalline HfO₂ with an oxide layer of 50% Dy and 50% Ra, at 3.6×10¹⁴ cations/cm²", "family": "thinner and thicker dipole layers between amorphous silica and largely crystalline hafnia", "design": {"dopant": "Ra", "codopant": "Dy", "share": 50, "cations": 4}, "added_cations_1e14_per_cm2": {"Dy": 1.81, "Ra": 1.81}, "method": "Learned potentials made this structure. NEP89 quenched the two films, and PET-MAD relaxed them, and then, with every mass set to 25 u, melted the middle of the stack at 5000 K, held it at 3200 K for 4.5 ps, cooled it to 1400 K in 9 ps and then to 100 K, and relaxed it. r²SCAN in our DFT code at 500 eV (PAW, Γ point, dipole correction) then relaxed it for up to 12 steps, towards 0.12 eV/Å. Atoms tagged 0 stayed where the potentials put them, and those tagged 2 moved as one body. The undoped stacks' and crystalline oxides' values were calculated beforehand in our DFT code, with the same PAW files. A threshold shift is the vacuum step of a blank, which is the same stack with a layer of HfO₂, less this stack's. The learned potential is poor for open 4f shells, so it melted Y in place of Dy, and only the DFT relaxation tells the two apart. There Dy is trivalent, with its 4f electrons held in the core, so their levels are left out of the gap. The blank's layer has as many cations as this one. What HSE06 adds to the blank is taken from a blank with eight. No cell was tested for whether bonds still join the silica to the hafnia.", "check_against_measurements": "At this dose the method failed its check. With La, Al and Y, mean shifts from the blank were 0.165 V off, where predicting no shift gives 0.166, though the three came out in the measured order. From the stack with no layer, which wasn't the check's zero, they were 0.05 V off. The measured values were interpolated or scaled from other doses, and the other elements and quantities are unchecked at this one. Measured with Dy alone, in other stacks: about −0.25 V from a 1 nm cap, of which an unknown share reached the interface (Van Elshocht et al., Journal of Vacuum Science and Technology B 27, 209, 2009). No measured shift was compared for Ra.", "limits": "There is no silicon channel, gate metal or fixed charge, and the layer was put at the interface by hand. The potentials have no explicit long-range electrostatics. PET-MAD's energies favour large dipoles more than r²SCAN's do, so it probably exaggerates differences between layers. The slab's free faces can set its gap. The melt's height is fixed by an assumed volume for each oxide, which the added thickness mostly repeats.", "note": "This is one small glass. Its step scatters from glass to glass by 0.6 to 1.2 V, depending on the layer, so only the mean of many is a prediction. A state's shares are as our DFT code divides it among the atoms, and another division would give other shares.", "caution": "Some of these results are doubtful; see the notes after them.", "zero_of_the_shifts": "The blank only adds HfO₂ to HfO₂, which should shift nothing, yet its vacuum step lies 0.21 ± 0.05 V from that of the stack with no layer, for an unknown cause. So the zero of these shifts is unsure by about that much, and those from the blank were mostly more negative than the measured ones.", "threshold_shift_of_all_cells_V": {"mean": -0.518, "standard_error": 0.079, "cells": 128, "mean_from_the_stack_with_no_layer": -0.305}, "r2SCAN": {"vacuum_step_hafnia_less_silica_eV": -0.266, "slab_gap_eV": 4.01, "highest_filled_state_shares": {"O": 0.94, "Si": 0.0, "Hf": 0.05, "Dy": 0.0, "Ra": 0.0}, "lowest_empty_state_shares": {"O": 0.64, "Si": 0.13, "Hf": 0.1, "Dy": 0.09, "Ra": 0.04}, "threshold_shift_V": -1.125, "largest_force_left_eV_per_angstrom": 0.075, "dopants": {"Dy": {"effective_coordination_number": 3.23, "oxygen_bond_angstrom": 2.135, "share_of_its_oxygens_on_Si": 0.5, "share_of_its_oxygens_on_Hf": 0.5}, "Ra": {"effective_coordination_number": 5.95, "oxygen_bond_angstrom": 2.806, "share_of_its_oxygens_on_Si": 0.38, "share_of_its_oxygens_on_Hf": 0.62}}, "Si_O_Si_bridges": 45, "oxygens_on_one_Si": 6, "O_O_bonds": 0}, "structure_from_the_learned_potentials": {"cell_angstrom": [10.5, 10.5, 29.0], "elements": "O O O O O O O O O O Si O O Si O Si O Si Si Si O O Si O Si Si O O O O O O O O O Si Si Si Si O O O O Si Si Si Si O O O O O O Si O Si Si Si O Si Si O O O Si O O O O O O O O O Hf O O Hf O O O O Hf Hf O Hf Hf O O O O O O O Hf Hf Hf O O O Hf O O O O Hf O O O O O Hf Hf O O O O Hf O O O Hf Hf O O Hf Hf O O O Hf O Hf O O Hf Hf O Hf O Hf O O O O Dy O Dy O Ra Ra O O", "tags": "111111010110011001101100110001111110100000001100101011010100010101000000212212122222111121121111122112211112221212222211212122112222211111212211111111111", "positions_angstrom": [[3.624, 7.02, 12.859], [5.737, 7.977, 13.764], [9.178, 10.226, 11.21], [1.177, 0.489, 10.539], [9.749, 4.925, 11.532], [0.8, 4.618, 13.688], [4.453, 9.65, 7.22], [3.284, 4.422, 12.907], [8.537, 1.467, 6.772], [8.503, 7.112, 11.218], [3.128, 5.758, 11.97], [7.376, 3.233, 5.459], [0.946, 4.693, 7.461], [4.483, 0.65, 12.14], [5.664, 0.245, 11.086], [6.876, 3.673, 9.382], [5.668, 2.308, 6.984], [6.519, 1.742, 14.288], [1.859, 1.953, 10.702], [7.638, 4.477, 6.5], [7.449, 4.773, 10.413], [6.981, 2.123, 9.865], [7.037, 1.801, 6.244], [3.736, 7.984, 9.279], [1.936, 3.482, 13.236], [10.283, 10.293, 10.026], [4.227, 7.091, 6.873], [0.634, 2.072, 7.052], [2.06, 8.692, 7.354], [10.259, 0.667, 13.381], [1.602, 5.954, 11.54], [4.064, 5.698, 10.666], [7.678, 0.944, 13.36], [1.297, 2.928, 11.86], [10.306, 6.988, 13.189], [10.15, 5.696, 7.484], [8.715, 7.394, 12.845], [1.544, 3.213, 7.79], [5.978, 0.838, 9.631], [6.539, 0.26, 5.867], [0.088, 8.867, 9.186], [5.784, 6.479, 8.849], [7.687, 3.846, 7.998], [4.573, 2.698, 8.11], [4.76, 8.212, 12.558], [4.782, 6.982, 9.975], [0.469, 8.68, 7.604], [9.09, 5.178, 6.359], [5.473, 7.841, 11.149], [5.279, 3.87, 9.024], [8.6, 8.937, 13.325], [10.352, 9.984, 6.828], [3.331, 1.544, 11.401], [8.92, 10.497, 12.834], [9.738, 0.863, 8.959], [0.335, 5.624, 12.487], [5.798, 6.813, 7.242], [8.804, 5.686, 10.448], [4.536, 1.378, 9.066], [9.944, 0.983, 7.358], [3.575, 8.362, 7.69], [7.957, 6.294, 13.74], [6.461, 5.6, 6.413], [3.96, 9.645, 12.597], [6.073, 9.755, 7.083], [5.101, 1.345, 13.47], [9.519, 5.755, 8.978], [6.605, 8.215, 6.931], [3.15, 3.108, 7.449], [6.627, 10.364, 8.499], [1.504, 2.949, 9.378], [10.481, 7.232, 7.087], [4.63, 1.192, 21.724], [1.279, 9.248, 14.804], [1.128, 7.914, 23.113], [1.125, 9.167, 21.53], [6.717, 3.378, 14.257], [6.376, 5.329, 22.013], [4.684, 2.282, 17.823], [1.13, 6.442, 21.726], [6.376, 3.954, 23.483], [8.124, 9.169, 21.531], [9.877, 5.331, 22.013], [4.629, 2.662, 23.115], [6.153, 7.769, 19.164], [1.224, 3.698, 19.425], [9.852, 0.704, 17.984], [9.873, 4.491, 19.815], [8.127, 6.445, 21.723], [2.105, 7.089, 16.432], [6.389, 2.51, 19.564], [1.13, 3.916, 21.534], [8.226, 7.383, 17.68], [6.318, 10.314, 19.847], [2.791, 6.045, 18.005], [0.988, 8.8, 19.496], [3.033, 1.17, 18.224], [2.879, 1.514, 23.541], [2.877, 3.955, 23.492], [10.083, 1.241, 16.061], [8.025, 3.772, 19.388], [9.872, 1.516, 23.541], [2.879, 6.766, 23.541], [0.942, 1.885, 18.501], [4.584, 5.193, 17.957], [6.585, 6.224, 17.811], [0.471, 9.395, 17.62], [6.377, 9.206, 23.489], [8.128, 1.197, 21.715], [4.627, 6.444, 21.722], [2.846, 10.314, 19.804], [9.875, 0.08, 22.014], [4.723, 3.709, 19.382], [6.376, 6.763, 23.54], [9.877, 6.765, 23.539], [4.633, 9.168, 21.528], [4.624, 3.917, 21.532], [2.877, 0.08, 22.013], [2.882, 7.84, 19.038], [8.44, 2.151, 18.175], [1.126, 1.192, 21.73], [4.649, 9.055, 19.482], [4.629, 7.913, 23.113], [9.949, 10.299, 19.87], [2.878, 9.206, 23.482], [8.127, 2.664, 23.11], [6.455, 1.086, 18.014], [3.017, 2.646, 19.676], [8.127, 3.921, 21.528], [6.382, 1.512, 23.538], [8.126, 7.914, 23.114], [9.876, 3.957, 23.485], [6.38, 0.077, 22.013], [2.778, 5.148, 19.902], [9.949, 7.677, 19.66], [1.08, 0.709, 14.929], [8.156, 8.658, 19.254], [8.046, 10.123, 17.881], [1.127, 2.665, 23.118], [4.714, 10.218, 17.85], [2.878, 5.327, 22.018], [9.872, 9.207, 23.486], [5.794, 6.475, 16.038], [6.443, 5.098, 19.83], [2.107, 2.373, 14.329], [0.245, 7.939, 16.002], [6.543, 1.238, 15.85], [5.994, 5.692, 14.168], [7.735, 4.618, 17.576], [3.928, 8.988, 15.602], [9.115, 3.681, 15.582], [2.49, 0.654, 16.414], [1.37, 4.704, 17.725]]}, "structure_after_r2SCAN": {"cell_angstrom": [10.5, 10.5, 29.0], "elements": "O O O O O O O O O O Si O O Si O Si O Si Si Si O O Si O Si Si O O O O O O O O O Si Si Si Si O O O O Si Si Si Si O O O O O O Si O Si Si Si O Si Si O O O Si O O O O O O O O O Hf O O Hf O O O O Hf Hf O Hf Hf O O O O O O O Hf Hf Hf O O O Hf O O O O Hf O O O O O Hf Hf O O O O Hf O O O Hf Hf O O Hf Hf O O O Hf O Hf O O Hf Hf O Hf O Hf O O O O Dy O Dy O Ra Ra O O", "tags": "111111010110011001101100110001111110100000001100101011010100010101000000212212122222111121121111122112211112221212222211212122112222211111212211111111111", "positions_angstrom": [[3.96, 6.756, 12.963], [5.919, 8.035, 13.748], [9.081, 10.159, 11.154], [1.123, 0.45, 10.538], [9.854, 4.926, 11.49], [0.768, 4.506, 13.71], [4.453, 9.65, 7.22], [3.253, 4.275, 12.872], [8.537, 1.467, 6.772], [8.53, 7.078, 11.224], [3.178, 5.672, 12.031], [7.376, 3.233, 5.459], [0.946, 4.693, 7.461], [4.422, 0.486, 12.086], [5.642, 0.172, 11.043], [6.876, 3.673, 9.382], [5.668, 2.308, 6.984], [6.402, 1.597, 14.23], [1.826, 1.899, 10.689], [7.638, 4.477, 6.5], [7.49, 4.741, 10.421], [6.972, 2.122, 9.868], [7.037, 1.801, 6.244], [3.736, 7.984, 9.279], [1.892, 3.368, 13.239], [10.231, 10.267, 10.027], [4.227, 7.091, 6.873], [0.634, 2.072, 7.052], [2.06, 8.692, 7.354], [10.214, 0.6, 13.261], [1.657, 6.092, 11.779], [3.962, 5.676, 10.622], [7.607, 0.854, 13.306], [1.261, 2.87, 11.839], [10.196, 6.872, 13.331], [10.15, 5.696, 7.484], [8.618, 7.308, 12.87], [1.544, 3.213, 7.79], [5.978, 0.838, 9.631], [6.539, 0.26, 5.867], [0.088, 8.867, 9.186], [5.784, 6.479, 8.849], [7.687, 3.846, 7.998], [4.573, 2.698, 8.11], [4.92, 8.118, 12.562], [4.749, 6.939, 9.966], [0.469, 8.68, 7.604], [9.09, 5.178, 6.359], [5.537, 7.722, 11.123], [5.279, 3.87, 9.024], [8.599, 8.862, 13.313], [10.352, 9.984, 6.828], [3.282, 1.418, 11.372], [8.855, 10.422, 12.789], [9.738, 0.863, 8.959], [0.341, 5.59, 12.572], [5.798, 6.813, 7.242], [8.84, 5.665, 10.46], [4.536, 1.378, 9.066], [9.944, 0.983, 7.358], [3.575, 8.362, 7.69], [7.847, 6.146, 13.652], [6.461, 5.6, 6.413], [3.946, 9.446, 12.484], [6.073, 9.755, 7.083], [5.001, 1.155, 13.435], [9.519, 5.755, 8.978], [6.605, 8.215, 6.931], [3.15, 3.108, 7.449], [6.627, 10.364, 8.499], [1.504, 2.949, 9.378], [10.481, 7.232, 7.087], [4.461, 0.74, 21.584], [1.32, 9.046, 14.565], [0.958, 7.461, 22.974], [0.956, 8.715, 21.391], [6.559, 3.229, 14.18], [6.207, 4.876, 21.874], [4.518, 1.915, 17.71], [0.961, 5.989, 21.586], [6.207, 3.502, 23.344], [7.954, 8.717, 21.391], [9.708, 4.878, 21.874], [4.46, 2.209, 22.976], [5.935, 7.347, 19.081], [1.06, 3.301, 19.28], [9.704, 0.293, 17.835], [9.717, 4.106, 19.696], [7.958, 5.992, 21.584], [2.017, 6.694, 16.196], [6.244, 2.118, 19.425], [0.961, 3.464, 21.394], [7.979, 7.034, 17.594], [6.179, 9.873, 19.73], [2.617, 5.637, 17.804], [0.792, 8.37, 19.345], [2.888, 0.778, 18.136], [2.71, 1.062, 23.401], [2.708, 3.503, 23.352], [10.022, 0.827, 15.933], [7.873, 3.395, 19.232], [9.703, 1.063, 23.401], [2.71, 6.313, 23.402], [0.784, 1.476, 18.399], [4.403, 4.786, 17.785], [6.387, 5.847, 17.714], [0.322, 8.985, 17.46], [6.208, 8.753, 23.349], [7.958, 0.745, 21.575], [4.458, 5.992, 21.582], [2.673, 9.883, 19.685], [9.706, -0.373, 21.875], [4.547, 3.321, 19.236], [6.207, 6.31, 23.401], [9.708, 6.313, 23.4], [4.464, 8.716, 21.389], [4.455, 3.464, 21.393], [2.708, -0.373, 21.874], [2.71, 7.431, 18.842], [8.348, 1.791, 18.056], [0.957, 0.74, 21.591], [4.457, 8.646, 19.355], [4.46, 7.461, 22.974], [9.781, 9.878, 19.72], [2.708, 8.754, 23.343], [7.958, 2.211, 22.97], [6.311, 0.733, 17.897], [2.852, 2.248, 19.567], [7.958, 3.469, 21.388], [6.213, 1.06, 23.398], [7.957, 7.461, 22.975], [9.706, 3.504, 23.345], [6.21, -0.376, 21.873], [2.612, 4.742, 19.736], [9.751, 7.278, 19.536], [1.066, 0.485, 14.803], [7.949, 8.293, 19.13], [7.873, 9.768, 17.744], [0.958, 2.213, 22.978], [4.577, 9.87, 17.767], [2.709, 4.875, 21.878], [9.703, 8.754, 23.346], [5.567, 6.253, 15.956], [6.258, 4.688, 19.693], [2.039, 2.233, 14.301], [0.266, 7.694, 15.685], [6.464, 1.065, 15.77], [5.902, 5.49, 14.099], [7.568, 4.27, 17.443], [3.917, 8.663, 15.529], [9.05, 3.286, 15.544], [2.401, 0.351, 16.301], [1.192, 4.294, 17.557]]}, "notes_on_the_results": {"known_limit": "Where our DFT code holds a lanthanide's 4f shell in the core, it uses pslibrary's PAW files with an added f projector. That projector was set by agreement with VASP, so a repeat in VASP isn't wholly independent. "}, "run_times": ["melt and quench of 2 cells with the learned potential PET-MAD, 64 runs (153 atoms): 2,595 to 5,361 s each on 4 vCPUs (AMD EPYC, Intel Xeon).", "r²SCAN relaxation in our DFT code, 128 runs (153 atoms): 208 to 2,687 s each on 16 vCPUs (AMD EPYC, Intel Xeon).", "HSE06 single point in our DFT code, 4 runs (153 atoms): 413 to 945 s each on 16 vCPUs (AMD EPYC, Intel Xeon)."]}